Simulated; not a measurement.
{"formula": "CsAg2AsO4", "space_group": "I-42m", "property": "band gap", "method": {"name": "HSE06, without phonons or spin–orbit coupling, but for the values that name the coupling", "program": "dft", "known_error": "In our tests on 80 compounds of Cu or Ag, HSE06 missed the measured gap by 0.35 eV on average, and was usually too narrow."}, "notes": ["Coordinates of k are in the reciprocal axes of the conventional cell."], "structure": {"cell": {"a": 5.926, "c": 7.656}, "sites": [["Cs", "2a", 0, 0, 0], ["Ag", "4d", 0, 0.5, 0.25], ["As", "2b", 0, 0, 0.5], ["O", "8i", 0.1657, 0.1657, 0.3712]], "relaxed_in": "r²SCAN", "starting_structure": "a calculated one from the Open Quantum Materials Database"}, "values": {"band_gap_eV": 2.42, "gap_type": "indirect", "valence_top_at": "zone-boundary point k = (0, 0, 1)", "conduction_bottom_at": "Γ", "least_direct_gap_eV": 3.05, "least_direct_gap_at": "Γ", "band_gap_with_spin_orbit_eV": 2.41}, "ground_state": {"method": "r²SCAN", "program": "dft", "energy_above_hull_meV_per_atom": 5, "band_gap_eV": 1.27, "magnetic_order": "none"}, "notes_on_the_results": {"notes": ["The gap with spin–orbit coupling is HSE06's, less the 0.01 eV that the coupling takes from the gap in r²SCAN on this structure."]}, "run_times": {"this_property": ["HSE06 single point with band energies (8 atoms, 5×5×5 k-mesh, bands at 4 k-points): 27 s on 16 vCPUs (Intel Xeon).", "r²SCAN+SOC single point with band energies (8 atoms, 75 k-points, with a search for the band edges over many further k-points): 25 s on 16 vCPUs (Intel Xeon).", "Together these used 14 vCPU-minutes.", "Of these, the runs added for a study of the band edges with spin–orbit coupling (methods run: r²SCAN+SOC) used 6.7 vCPU-minutes.", "A calculation may also rest on runs that weren't added for it."]}}